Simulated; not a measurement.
{"material": "amorphous SiO₂/largely crystalline HfO₂ with an oxide layer of 75% Po and 25% Dy", "family": "dipole layers between amorphous silica and largely crystalline hafnia", "design": {"dopant": "Dy", "codopant": "Po", "share": 75}, "added_cations_1e14_per_cm2": {"Dy": 1.81, "Po": 5.44}, "method": "Learned potentials made this structure. NEP89 quenched the two films, and PET-MAD relaxed them, and then, with every mass set to 25 u, melted the middle of the stack at 5000 K, held it at 3200 K for 4.5 ps, cooled it to 1400 K in 9 ps and then to 100 K, and relaxed it. r²SCAN in our DFT code at 500 eV (PAW, Γ point, dipole correction) then relaxed it for up to 12 steps, towards 0.12 eV/Å. Atoms tagged 0 stayed where the potentials put them, and those tagged 2 moved as one body. The undoped stacks' and crystalline oxides' values were calculated beforehand in our DFT code, with the same PAW files. A threshold shift is the vacuum step of a blank, which is the same stack with a layer of HfO₂, less this stack's. The learned potential is poor for open 4f shells, so it melted Y in place of Dy, and only the DFT relaxation tells the two apart. There Dy is trivalent, with its 4f electrons held in the core, so their levels are left out of the gap.", "check_against_measurements": "This method missed its check: for six elements, differences between mean shifts were 0.32 V off, where 0.25 was allowed and predicting no change gives 0.44. That supports a large change's direction, and not its size. The other quantities are unchecked. Measured with Dy alone, in other stacks: about −0.25 V from a 1 nm cap, of which an unknown share reached the interface (Van Elshocht et al., Journal of Vacuum Science and Technology B 27, 209, 2009). No measured shift was compared for Po.", "limits": "There is no silicon channel, gate metal or fixed charge, and the layer was put at the interface by hand. The potentials have no explicit long-range electrostatics. PET-MAD's energies favour large dipoles more than r²SCAN's do, so it probably exaggerates differences between layers. The slab's free faces can set its gap. The melt's height is fixed by an assumed volume for each oxide, which the added thickness mostly repeats.", "note": "This is one small glass. Its step scatters from glass to glass by 0.6 to 1.2 V, depending on the layer, so only the mean of many is a prediction. A state's shares are as our DFT code divides it among the atoms, and another division would give other shares.", "caution": "Some of these results are doubtful; see the notes after them.", "zero_of_the_shifts": "The blank only adds HfO₂ to HfO₂, which should shift nothing, yet its vacuum step lies 0.26 ± 0.05 V from that of the stack with no layer, for an unknown cause. So the zero of these shifts is unsure by about that much, and those from the blank were mostly more negative than the measured ones.", "threshold_shift_of_all_cells_V": {"mean": -0.756, "standard_error": 0.068, "cells": 127, "mean_from_the_stack_with_no_layer": -0.495}, "r2SCAN": {"vacuum_step_hafnia_less_silica_eV": -0.088, "slab_gap_eV": 2.878, "highest_filled_state_shares": {"O": 0.94, "Si": 0.0, "Hf": 0.05, "Po": 0.0, "Dy": 0.01}, "lowest_empty_state_shares": {"O": 0.44, "Si": 0.01, "Hf": 0.01, "Po": 0.54, "Dy": 0.0}, "threshold_shift_V": -0.877, "largest_force_left_eV_per_angstrom": 0.287, "dopants": {"Dy": {"effective_coordination_number": 5.42, "oxygen_bond_angstrom": 2.256, "share_of_its_oxygens_on_Si": 0.25, "share_of_its_oxygens_on_Hf": 0.75}, "Po": {"effective_coordination_number": 3.42, "oxygen_bond_angstrom": 2.05, "share_of_its_oxygens_on_Si": 0.59, "share_of_its_oxygens_on_Hf": 0.12}}, "Si_O_Si_bridges": 36, "oxygens_on_one_Si": 24, "O_O_bonds": 0}, "HSE06_on_that_structure": {"vacuum_step_hafnia_less_silica_eV": -0.137, "slab_gap_eV": 3.816}, "structure_from_the_learned_potentials": {"cell_angstrom": [10.5, 10.5, 30.0], "elements": "O Si Si Si O O O Si O O O O O O O Si O O Si Si O O Si O O Si O O Si O Si O Si O Si O O O Si O O O O O Si Si O O O Si O O O O Si O O Si O O O O O Si O Si O Si Si Si O O O O Hf O O O Hf Hf O Hf O Hf Hf O O Hf O O O O Hf O O O O Hf Hf O O O Hf O O Hf O O O O Hf O Hf Hf O O Hf Hf Hf O O O O O O O O O Hf O O Hf Hf Hf Hf O O O O Hf O O O O O Po O O O Po O Po Po O O O O O Po O Dy Po O O O Dy O", "tags": "00010101100101010011101101110001011110000001000010010101011110101100010112121211111222221212111212222222112122211212121121221211112122121122211111111111111111111111111", "positions_angstrom": [[7.743, 0.365, 5.8], [9.655, 6.299, 8.419], [7.18, 1.645, 6.675], [0.867, 6.701, 12.08], [1.966, 5.513, 6.002], [2.725, 4.082, 9.874], [10.245, 7.582, 7.634], [2.064, 8.978, 10.497], [1.097, 7.703, 10.802], [6.762, 8.245, 5.606], [7.498, 1.3, 8.253], [9.626, 1.105, 10.605], [8.402, 5.485, 7.768], [4.767, 7.328, 15.608], [0.429, 5.288, 8.34], [0.284, 0.36, 17.707], [3.124, 0.401, 7.027], [3.268, 7.054, 7.764], [7.363, 2.722, 16.778], [2.107, 3.871, 11.34], [7.628, 8.713, 16.297], [9.973, 4.476, 6.049], [4.651, 7.386, 11.294], [7.193, 5.872, 12.012], [5.882, 6.712, 7.593], [4.731, 4.582, 12.497], [9.005, 9.747, 12.426], [7.404, 10.22, 10.346], [1.796, 0.036, 7.896], [5.55, 1.588, 6.476], [4.544, 6.226, 8.351], [3.48, 8.524, 11.136], [3.195, 3.532, 8.443], [9.08, 6.423, 9.93], [2.267, 3.713, 16.649], [9.78, 9.722, 18.251], [0.921, 4.112, 20.844], [1.057, 1.199, 8.791], [6.973, 10.341, 8.802], [4.412, 6.795, 5.466], [4.245, 4.676, 7.969], [9.366, 8.758, 5.614], [4.045, 2.17, 8.552], [4.211, 6.138, 12.252], [7.913, 9.271, 6.195], [8.308, 4.665, 6.371], [7.144, 5.593, 5.567], [2.264, 9.379, 8.942], [3.313, 3.72, 12.423], [2.872, 6.86, 6.187], [5.365, 10.351, 8.444], [4.877, 6.636, 9.866], [7.734, 9.245, 7.844], [1.448, 10.37, 11.085], [6.051, 6.814, 5.981], [1.264, 2.479, 11.246], [7.751, 3.126, 6.345], [8.446, 0.39, 11.464], [1.851, 4.5, 17.972], [4.782, 6.069, 17.776], [5.437, 4.51, 13.942], [1.903, 3.441, 7.431], [1.19, 5.156, 11.728], [0.908, 4.65, 6.908], [3.596, 4.943, 20.099], [7.969, 7.393, 15.485], [0.64, 10.018, 6.925], [0.274, 8.526, 6.434], [4.538, 0.976, 7.594], [0.734, 1.178, 10.422], [1.712, 7.989, 5.796], [8.846, 3.683, 11.791], [6.023, 3.609, 16.736], [2.18, 5.769, 22.712], [10.499, 2.278, 20.281], [10.154, 2.274, 22.506], [9.078, 7.841, 20.5], [2.181, 9.27, 22.715], [7.168, 2.204, 20.06], [3.94, 3.077, 20.696], [1.742, 10.281, 18.23], [1.57, 5.704, 19.506], [2.493, 8.385, 15.772], [3.647, 9.268, 24.113], [6.311, 0.526, 23.011], [7.427, 2.277, 22.713], [4.899, 5.775, 22.529], [6.311, 7.523, 23.011], [1.989, 7.508, 18.439], [4.942, 0.522, 24.485], [4.955, 2.121, 19.303], [7.757, 4.026, 24.53], [8.626, 9.55, 19.845], [6.063, 3.968, 20.822], [0.828, 0.324, 20.84], [7.424, 9.275, 22.716], [9.982, 1.802, 13.681], [3.647, 2.268, 24.113], [8.904, 2.274, 24.094], [10.196, 7.524, 24.46], [7.756, 0.526, 24.528], [10.152, 5.773, 22.506], [3.646, 5.769, 24.111], [4.899, 9.274, 22.53], [2.429, 2.172, 19.815], [5.215, 5.188, 15.845], [2.499, 7.518, 24.529], [8.782, 0.978, 20.455], [2.499, 4.019, 24.529], [4.942, 7.52, 24.486], [1.067, 0.519, 22.994], [2.872, 2.176, 16.907], [3.727, 7.819, 17.516], [1.067, 4.019, 22.991], [4.481, 9.772, 17.804], [2.498, 0.518, 24.534], [8.724, 5.529, 17.436], [8.904, 5.773, 24.093], [1.764, 9.187, 20.071], [7.322, 5.732, 18.896], [10.197, 4.02, 24.462], [1.366, 7.399, 20.887], [10.194, 0.523, 24.461], [4.942, 4.022, 24.487], [4.271, 7.697, 19.541], [4.9, 2.276, 22.53], [6.249, 0.542, 20.961], [7.298, 1.722, 18.081], [5.334, 9.246, 20.312], [3.485, 10.145, 20.226], [2.182, 2.267, 22.715], [5.406, 5.959, 19.725], [1.066, 7.52, 22.991], [8.903, 9.273, 24.093], [3.412, 1.026, 18.457], [7.426, 5.774, 22.714], [10.12, 5.738, 18.878], [6.277, 7.455, 20.926], [7.757, 7.523, 24.528], [6.311, 4.024, 23.012], [10.152, 9.273, 22.506], [1.683, 10.005, 13.843], [8.768, 3.461, 20.184], [0.945, 3.364, 15.707], [7.495, 1.415, 12.344], [7.55, 4.605, 10.557], [7.702, 7.691, 13.937], [9.453, 6.857, 16.029], [9.913, 6.953, 12.74], [4.088, 8.676, 14.213], [7.427, 1.647, 15.541], [1.25, 1.598, 14.664], [8.209, 2.803, 13.619], [7.159, 6.064, 16.029], [0.031, 1.801, 18.342], [5.02, 10.162, 15.068], [8.659, 3.689, 16.791], [5.674, 3.928, 11.323], [8.081, 7.789, 11.954], [6.86, 9.424, 18.978], [6.483, 10.316, 16.775], [0.706, 8.446, 14.674], [3.326, 4.583, 15.825], [5.82, 8.227, 11.997], [1.788, 7.223, 13.375], [8.78, 5.761, 20.654], [0.312, 0.369, 16.057]]}, "structure_after_r2SCAN": {"cell_angstrom": [10.5, 10.5, 30.0], "elements": "O Si Si Si O O O Si O O O O O O O Si O O Si Si O O Si O O Si O O Si O Si O Si O Si O O O Si O O O O O Si Si O O O Si O O O O Si O O Si O O O O O Si O Si O Si Si Si O O O O Hf O O O Hf Hf O Hf O Hf Hf O O Hf O O O O Hf O O O O Hf Hf O O O Hf O O Hf O O O O Hf O Hf Hf O O Hf Hf Hf O O O O O O O O O Hf O O Hf Hf Hf Hf O O O O Hf O O O O O Po O O O Po O Po Po O O O O O Po O Dy Po O O O Dy O", "tags": "00010101100101010011101101110001011110000001000010010101011110101100010112121211111222221212111212222222112122211212121121221211112122121122211111111111111111111111111", "positions_angstrom": [[7.743, 0.365, 5.8], [9.655, 6.299, 8.419], [7.18, 1.645, 6.675], [0.739, 6.676, 11.991], [1.966, 5.513, 6.002], [2.714, 4.068, 9.871], [10.245, 7.582, 7.634], [1.954, 8.936, 10.464], [0.943, 7.682, 10.697], [6.762, 8.245, 5.606], [7.498, 1.3, 8.253], [9.58, 1.064, 10.546], [8.402, 5.485, 7.768], [4.755, 7.401, 15.386], [0.429, 5.288, 8.34], [0.142, 0.49, 17.559], [3.124, 0.401, 7.027], [3.268, 7.054, 7.764], [7.29, 2.78, 16.635], [2.05, 3.838, 11.315], [7.597, 8.78, 16.185], [9.973, 4.476, 6.049], [4.512, 7.287, 11.305], [7.049, 5.843, 11.928], [5.882, 6.712, 7.593], [4.642, 4.463, 12.427], [9.122, 9.598, 12.268], [7.369, 10.162, 10.344], [1.796, 0.036, 7.896], [5.55, 1.588, 6.476], [4.544, 6.226, 8.351], [3.339, 8.405, 11.1], [3.195, 3.532, 8.443], [9.017, 6.453, 9.892], [2.192, 3.831, 16.459], [9.594, 9.886, 18.086], [0.865, 4.176, 20.677], [1.057, 1.199, 8.791], [6.973, 10.341, 8.802], [4.412, 6.795, 5.466], [4.245, 4.676, 7.969], [9.366, 8.758, 5.614], [4.045, 2.17, 8.552], [4.049, 5.986, 12.15], [7.913, 9.271, 6.195], [8.308, 4.665, 6.371], [7.144, 5.593, 5.567], [2.264, 9.379, 8.942], [3.227, 3.592, 12.414], [2.872, 6.86, 6.187], [5.365, 10.351, 8.444], [4.916, 6.646, 9.86], [7.734, 9.245, 7.844], [1.379, 10.334, 11.068], [6.051, 6.814, 5.981], [1.188, 2.467, 11.207], [7.751, 3.126, 6.345], [8.466, 0.295, 11.44], [1.812, 4.62, 17.785], [4.687, 6.107, 17.579], [5.432, 4.432, 13.821], [1.903, 3.441, 7.431], [1.172, 5.145, 11.683], [0.908, 4.65, 6.908], [3.514, 5.0, 19.914], [7.936, 7.445, 15.405], [0.64, 10.018, 6.925], [0.274, 8.526, 6.434], [4.538, 0.976, 7.594], [0.686, 1.152, 10.402], [1.712, 7.989, 5.796], [8.613, 3.569, 11.578], [5.952, 3.666, 16.591], [2.075, 5.831, 22.542], [10.388, 2.366, 20.126], [10.048, 2.335, 22.336], [9.063, 7.94, 20.243], [2.076, 9.331, 22.545], [7.066, 2.293, 19.909], [3.811, 3.131, 20.528], [1.592, 10.38, 18.051], [1.497, 5.777, 19.369], [2.434, 8.386, 15.64], [3.542, 9.33, 23.942], [6.206, 0.587, 22.84], [7.321, 2.338, 22.543], [4.793, 5.836, 22.358], [6.206, 7.585, 22.841], [1.93, 7.605, 18.292], [4.836, 0.584, 24.315], [4.838, 2.159, 19.144], [7.652, 4.087, 24.359], [8.481, 9.652, 19.706], [5.951, 4.03, 20.643], [0.725, 0.401, 20.658], [7.318, 9.336, 22.546], [9.963, 1.911, 13.552], [3.541, 2.329, 23.942], [8.798, 2.335, 23.923], [10.091, 7.585, 24.29], [7.65, 0.588, 24.358], [10.047, 5.834, 22.335], [3.54, 5.83, 23.94], [4.793, 9.335, 22.359], [2.329, 2.221, 19.622], [5.166, 5.254, 15.698], [2.393, 7.579, 24.359], [8.687, 1.078, 20.295], [2.394, 4.08, 24.358], [4.837, 7.581, 24.316], [0.962, 0.58, 22.823], [2.744, 2.253, 16.688], [3.648, 7.885, 17.326], [0.962, 4.08, 22.821], [4.336, 9.874, 17.473], [2.393, 0.58, 24.363], [8.684, 5.555, 17.309], [8.798, 5.834, 23.923], [1.616, 9.25, 19.885], [7.24, 5.772, 18.725], [10.092, 4.082, 24.291], [1.297, 7.457, 20.719], [10.089, 0.585, 24.291], [4.837, 4.084, 24.317], [4.263, 7.762, 19.308], [4.794, 2.337, 22.36], [6.174, 0.585, 20.782], [7.219, 1.786, 17.929], [5.236, 9.29, 20.195], [3.383, 10.149, 19.973], [2.076, 2.329, 22.545], [5.324, 6.008, 19.535], [0.961, 7.581, 22.821], [8.797, 9.334, 23.923], [3.304, 1.081, 18.26], [7.32, 5.835, 22.544], [10.049, 5.773, 18.748], [6.216, 7.492, 20.756], [7.652, 7.585, 24.357], [6.206, 4.086, 22.841], [10.047, 9.335, 22.336], [1.679, 10.127, 13.795], [8.664, 3.558, 20.009], [0.869, 3.524, 15.513], [7.52, 1.228, 12.407], [7.361, 4.592, 10.464], [7.682, 7.733, 13.855], [9.414, 6.905, 15.927], [9.732, 6.731, 12.555], [4.193, 8.742, 13.984], [7.354, 1.719, 15.379], [1.219, 1.708, 14.587], [8.143, 2.76, 13.533], [7.106, 6.12, 15.916], [-0.08, 1.94, 18.175], [5.184, 10.201, 14.76], [8.593, 3.731, 16.594], [5.547, 3.841, 11.2], [8.061, 7.709, 11.897], [6.718, 9.479, 18.811], [6.414, 10.372, 16.64], [0.732, 8.595, 14.616], [3.272, 4.658, 15.609], [5.566, 8.144, 12.187], [1.606, 7.322, 13.243], [8.661, 5.883, 20.5], [0.19, 0.509, 15.908]]}, "notes_on_the_results": {"known_limit": "Where our DFT code holds a lanthanide's 4f shell in the core, it uses pslibrary's PAW files with an added f projector. That projector was set by agreement with VASP, so a repeat in VASP isn't wholly independent. "}, "run_times": ["melt and quench of 2 cells with the learned potential PET-MAD, 64 runs (167 atoms): 2,096 to 4,806 s each on 4 vCPUs (AMD EPYC, Intel Xeon).", "r²SCAN relaxation in our DFT code, 128 runs (167 atoms): 538 to 2,374 s each on 16 vCPUs (AMD EPYC, Intel Xeon).", "HSE06 single point in our DFT code, 4 runs (167 atoms): 766 to 1,958 s each on 16 vCPUs (AMD EPYC, Intel Xeon)."]}